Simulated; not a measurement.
{"fragment": "N", "formula": "N", "covered_by": "Si*, 18 in the cell, or 14.5 a nm²", "face": "tetragonal WSi₂(112)", "about": "Part of a network of reactions for the thermal atomic layer deposition of WSi2 on itself. The slab was cut from the crystal at rev-vdW-DF2's lattice (a = 3.226, c = 7.858 Å), and is 8.4 Å thick, with its lowest 57% of atoms held and Si outermost. In rev-vdW-DF2 it had the lowest surface energy of 19 endings of 9 low-index faces that aren't polar, each in its smallest cell, at chemical potentials midway between those of the film's equilibria with its two neighbouring solids. In rev-vdW-DF2's tests of this slab with Cl, CO and an adatom, a finer k-mesh than the energies' moved an energy of adsorption by up to 0.005 eV (0.3%), a wider cell (where the site was the same) by 0.04 eV (2.4%), and more held layers by 0.09 eV (5.5%), where the percentages are of those energies' mean size. Its outer atoms shift off their symmetric places, in patterns that lie within 0.02 eV a cell of one another. The film is taken to be this form of the crystal, though it may grow in another, or be amorphous.", "method": "Plane-wave PAW DFT in our DFT code. rev-vdW-DF2 made the structures and vibrations, from starts that learned potentials proposed, and r²SCAN+rVV10, optB88-vdW and RPBE are single points on those structures. optB88-vdW is close kin to rev-vdW-DF2, so their agreement shows little. RPBE has no dispersion, so it binds large fragments too weakly, to the slab and to each other. A star marks what is adsorbed. Energies are electronic, with no zero-point energy unless they say so. PET-MAD ran with D3 dispersion. The slab is W24Si60, with its lowest 48 atoms held, in a cell of 1.24 nm² by 25 Å, with a dipole correction. Its k-mesh is 2×2 shifted for structures and 3×3 for energies, which are extrapolated from a Gaussian smearing of 0.2 eV. Each energy had a search for lower electronic states. rev-vdW-DF2's also tested for a magnet, and the other methods have spin only where it found one. In a bond or a structure the slab's atoms are marked (s) and the layer's (l), and z is from the slab's highest atom under the layer alone. Atoms count as bonded within 1.22 times the sum of their covalent radii plus 0.1 Å, and hollows of different stacking aren't told apart. Wavenumbers are with the slab held still, so by the reduced mass the stretch of a bond to one of its atoms is too low, by up to about half where that atom is much the lighter. The layer is held still too, so the stretch of a heavy atom's bond to one of its light atoms can be several times too low. The layer serves as the surface. Its atoms stay near their places in the lowest arrangement found in which all touch the slab, and none of the slab's moves by over about 1.8 Å. Each energy is taken against that layer alone. Whatever the equation names is added to the whole layer. Whether such a layer would form, or last at a process's temperature, isn't tested here.", "the_layer_alone_in_rev-vdW-DF2": {"copies_by_their_bonds": {"Si to 1 Si": 7, "Si to 2 Si and 1 W": 6, "Si to 2 Si": 2, "Si to 1 Si and 1 W": 1, "Si to 3 Si and 1 W": 1, "Si to 3 Si": 1}, "contacts_of_bonding_length_between_copies": {"Si–Si": 27}, "it_rebuilds_the_face": "It moves atoms of the slab by up to about 1.4 Å."}, "known_errors": ["Against 9 binding energies of H, O and small molecules on Ru, Rh and Ir, derived from measurements, the mean absolute error was 0.33 eV (29% of the mean size) in rev-vdW-DF2, 0.49 (43%) in r²SCAN+rVV10, 0.33 (29%) in optB88-vdW and 0.29 (25%) in RPBE. In rev-vdW-DF2, all of them were too strong. RPBE's error is mostly that of NH₃ and two alkanes, which it binds too weakly or not at all. In rev-vdW-DF2, 7 differences between them of over 0.2 eV (0.61 on average) were 25% off, and 100% had the right sign. So rev-vdW-DF2 missed our pass mark (0.2 eV and 25%, with differences under 50% off and 85% right in sign). Trends between faces are barely tested. No measured case had a halogen, a precursor or a large ligand, or was on Mo or a compound.", "That check is of clean faces. Among spectators only two values were checked, water's binding among O on Ru and CO's barrier to burning among O on Rh (with 0.44 of a layer, against the measured 0.5), and the mean absolute error was 0.18 eV (20% of the mean size) in rev-vdW-DF2, 0.33 (37%) in r²SCAN+rVV10, 0.18 (21%) in optB88-vdW and 0.27 (30%) in RPBE. These are too few for a pass.", "A lower arrangement may exist. A fragment that is no step's reactant has seldom had such a start.", "Of 161 random states and tops on covered faces, a search twice as long from another seed found one lower by over 0.1 eV for 29 (18%), by 1.12 eV at most, and only a higher one for 25. It found one for 1 of the 2 that had none.", "In 14 random cases with no spin in the narrower cells, VASP's r²SCAN+rVV10 gave the saddles' heights over their two ends within 0.008 eV of this program's on average (1.0% of their mean size), and 0.04 eV at worst."], "search": "The learned potential PET-MAD relaxed 32 starts. Another learned potential relaxed the lowest again, with more starts. DFT relaxed 2 of the proposed structures.", "reaction": "NH3(g) → N* + 1.5 H2(g)", "its_energy_eV": {"covered": {"rev-vdW-DF2": -0.88, "r²SCAN+rVV10": -0.96, "optB88-vdW": -0.97, "RPBE": -0.48, "range": "0.49 eV, 60% of their mean size (0.09 eV without RPBE)", "signs": "agree"}, "clean": {"rev-vdW-DF2": -0.13, "r²SCAN+rVV10": -0.04, "optB88-vdW": -0.23, "RPBE": 0.26}}, "rise_from_the_clean_face_eV": {"rev-vdW-DF2": -0.75, "r²SCAN+rVV10": -0.92, "optB88-vdW": -0.74, "RPBE": -0.74, "range": "0.18 eV, 23% of their mean size (0.18 eV without RPBE)", "signs": "agree"}, "in_rev-vdW-DF2": {"bonded": "N to 3 Si", "bonded_on_the_clean_face": "N to 2 Si and 1 W", "bonds_to_the_slab_Å": {"N1–Si(l)": [1.75, 1.78, 1.8]}, "bader_charge_e": -2.24, "work_function_eV": {"the_layer_alone": 4.77, "with_it": 4.67}, "wavenumbers_cm-1": "335 633 719", "structure_Å": "N1 0.00 0.00 1.76; Si(l) 1.64 -0.41 1.19; Si(l) -0.46 1.64 1.18; Si(l) -1.21 -1.24 1.97"}, "run_times": ["a search for a fragment's layers with the learned potential PET-MAD (113 atoms): 3,032 s on 16 vCPUs (AMD EPYC).", "anneals by molecular dynamics, and relaxations with a learned potential, and not DFT (102 atoms): 103 s on one shared H100.", "relaxations with a learned potential, and not DFT, 2 runs (102 to 103 atoms): 2 to 6 s each on one shared H100.", "rev-vdW-DF2 relaxation of a slab in our DFT code, 7 runs (102 to 103 atoms): 54 to 132 s each on 16 vCPUs (AMD EPYC, Intel Xeon).", "rev-vdW-DF2 single point on a slab in our DFT code, with a search for lower electronic states, 3 runs (102 to 103 atoms): 84 to 286 s each on 16 vCPUs (AMD EPYC, Intel Xeon).", "a search for a fragment's poses with the learned potential PET-MAD (103 atoms): 105 s on 16 vCPUs (AMD EPYC).", "r²SCAN+rVV10 single point on a slab in our DFT code, with a search for lower electronic states, 2 runs (102 to 103 atoms): 140 to 269 s each on 16 vCPUs (AMD EPYC).", "optB88-vdW single point on a slab in our DFT code, with a search for lower electronic states, 2 runs (102 to 103 atoms): 44 to 58 s each on 16 vCPUs (AMD EPYC, Intel Xeon).", "RPBE single point on a slab in our DFT code, with a search for lower electronic states, 2 runs (102 to 103 atoms): 34 to 43 s each on 16 vCPUs (AMD EPYC, Intel Xeon).", "rev-vdW-DF2 force constants of an adsorbate by finite differences in our DFT code (103 atoms): 115 s on 16 vCPUs (AMD EPYC)."]}